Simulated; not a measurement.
{"material": "amorphous Hf₃₅Al₃₃Si₃₂ oxide", "family": "amorphous high-κ oxides", "design": {"base": "Al", "second": "Hf", "second_percent": 35, "third": "Si", "third_percent": 32, "fourth": null, "fourth_percent": 0, "nitrogen": 0}, "nominal_atomic_percent": {"Al": 11.64, "Hf": 12.35, "O": 64.73, "Si": 11.29}, "method": "One cell of this glass, which learned potentials quenched from the melt and DFT then relaxed. One cell's values scatter about the glass's. Springs kept the hot anions from pairing. So fast a quench leaves more disorder than a real glass has, and the composition may really crystallise or unmix. VASP then calculated the cells in r²SCAN+rVV10 at one k-point, without spin. A cell counts as relaxed if no force is over 0.15 eV/Å. A learned potential proposes how the ions follow a strain or a field, and directions in which it slides are pinned. That can leave one cell's modulus a fifth too high. The moduli are Voigt's averages, an upper bound. Neighbours are counted within 1.32 times the cation's usual distance to its three nearest anions, and their means are over the cations. The mean bond length averages each kind of bond's median. The formation energy is from the elements' crystals and molecules, whose runs had their own cutoff and k-meshes, with no correction. The electrons' responses are plain r²SCAN's. The spectrum is of independent electrons on a finer mesh, with the empty bands raised by HSE06's shift. Tauc's line is fitted where α is 30,000 to 200,000 per cm, and no gap is given where it ends well below the cells' lowest transitions. The index is at 633 nm, from ε∞ in a finite field, with that spectrum's dispersion.", "check_against_measurements": {"summary": "Against measurements on dense films and bulk glasses of oxides and oxynitrides, this method's mean error, and its root-mean-square error in a change, were: density 1% low and 5% (45 cases); Young's modulus 18% low and 21% (29 cases); index 1% high and 3% (34 cases); dielectric constant κ 3% low and 37% (76 cases); Tauc gap 13% low and 23% (31 cases, and 1 with no value). Over amorphous materials of all sorts, they were 1% high and 2% for 50 bond lengths, and 1% high and 13% for 53 coordination numbers. No formation energy or thermal conductivity was compared.", "properties": {"density": {"bar": "met", "least_change_taken_as_resolved": "12%"}, "Young's modulus": {"bar": "missed, with an error in a change of 21% (23% among films), against a bar of 11% and 64% for predicting no change", "least_change_taken_as_resolved": "26%"}, "refractive index": {"bar": "missed, with an error in a change of 4.1% among films, against a bar of 3.5% and 19% for predicting no change", "least_change_taken_as_resolved": "7%"}, "dielectric constant κ": {"bar": "missed, with an error in a change of 37% (45% among films), against a bar of 15% and 90% for predicting no change", "least_change_taken_as_resolved": "57%"}, "Tauc gap": {"bar": "missed, with an error in a change of 23%, against a bar of 9% and 39% for predicting no change", "least_change_taken_as_resolved": "26%"}, "mean bond length": {"bar": "missed, with an error in a change of 2.7% among films, against a bar of 2% and 22% for predicting no change", "least_change_taken_as_resolved": "4%"}, "mean coordination number": {"bar": "missed, with an error in a change of 13% (15% among films), against a bar of 10% and 69% for predicting no change", "least_change_taken_as_resolved": "17%"}}}, "atoms_in_the_cell": {"Al": 12, "Hf": 13, "O": 66, "Si": 11}, "density_g_per_cm3": 5.011, "youngs_modulus_gpa": 91.135, "mean_coordination": 4.778, "mean_bond_length_angstrom": 1.88, "formation_energy_ev_per_atom": -3.281, "static_dielectric_constant": 9.21, "refractive_index": 1.74, "tauc_gap_ev": 5.978, "bulk_modulus_gpa": 63.463, "shear_modulus_gpa": 36.146, "electronic_dielectric_constant": 2.967, "hse06_gap_between_levels_at_gamma_ev": 5.459, "failures": [], "structure_from_the_learned_potential": {"cubic_cell_side_angstrom": 11.017, "positions_angstrom": {"Al": [[8.842, 2.916, 7.612], [5.568, 5.421, 6.513], [6.541, 8.325, 2.657], [2.644, 5.004, 5.24], [9.746, 4.016, 1.303], [4.042, 2.218, 8.538], [3.75, 2.576, 5.773], [10.317, 9.375, 1.382], [8.227, 4.432, 5.319], [2.513, 5.03, 8.48], [6.685, 1.431, 6.445], [1.207, 7.645, 1.763]], "Hf": [[5.87, 4.144, 9.74], [0.875, 2.609, 3.342], [6.396, 1.181, 0.23], [2.497, 4.482, 0.523], [5.008, 10.779, 4.016], [8.24, 5.924, 8.292], [6.889, 8.84, 6.151], [5.353, 9.406, 9.504], [0.162, 6.351, 10.246], [9.335, 8.211, 4.315], [10.91, 5.902, 6.472], [10.523, 9.623, 7.112], [4.136, 3.139, 2.784]], "O": [[3.467, 6.64, 4.648], [1.788, 5.151, 6.866], [0.233, 2.541, 5.191], [7.073, 10.701, 9.947], [6.712, 5.559, 0.399], [0.864, 8.819, 8.349], [2.619, 3.326, 4.369], [10.046, 5.024, 10.997], [3.054, 1.629, 9.896], [5.885, 7.786, 10.421], [2.821, 7.742, 2.397], [7.659, 7.872, 1.389], [7.955, 7.346, 6.969], [6.487, 0.006, 5.44], [9.429, 9.392, 2.86], [0.847, 0.73, 3.077], [4.952, 1.879, 6.962], [0.954, 9.381, 2.163], [5.928, 9.967, 2.553], [2.693, 8.125, 6.644], [3.949, 4.002, 8.556], [5.854, 4.045, 2.668], [3.48, 9.134, 8.965], [4.761, 9.073, 5.104], [10.9, 7.981, 0.433], [5.342, 7.06, 2.706], [0.444, 0.214, 6.543], [7.852, 2.774, 5.953], [7.908, 0.902, 1.467], [4.202, 4.382, 5.914], [10.188, 10.804, 0.498], [2.319, 6.756, 8.944], [9.51, 5.635, 4.534], [10.416, 6.3, 8.353], [4.748, 10.845, 10.835], [8.349, 6.985, 9.966], [6.773, 5.236, 5.339], [2.271, 2.93, 1.787], [6.157, 5.474, 8.213], [10.171, 2.329, 1.341], [1.015, 5.453, 4.627], [2.306, 2.149, 6.864], [2.347, 0.144, 0.972], [4.348, 4.445, 0.071], [10.962, 4.369, 2.589], [7.963, 3.911, 8.838], [9.345, 10.215, 8.572], [7.849, 1.25, 7.829], [8.883, 9.531, 5.796], [8.816, 1.45, 10.159], [6.122, 9.627, 7.76], [5.608, 2.169, 9.508], [9.277, 4.672, 6.78], [8.355, 4.465, 2.225], [7.348, 8.084, 4.223], [3.109, 10.563, 3.449], [1.475, 4.537, 9.812], [3.397, 5.141, 2.575], [4.559, 1.704, 1.287], [1.556, 6.192, 0.787], [10.779, 7.795, 5.874], [5.18, 7.151, 6.534], [10.552, 2.42, 7.665], [10.892, 7.09, 2.938], [4.611, 1.835, 4.295], [6.864, 3.182, 0.404]], "Si": [[7.199, 7.121, 0.07], [6.924, 4.361, 1.538], [0.643, 1.838, 6.631], [3.97, 7.821, 5.73], [9.326, 1.093, 0.694], [3.838, 6.672, 2.938], [1.875, 10.673, 2.451], [3.532, 0.86, 0.202], [8.323, 0.302, 9.079], [2.355, 8.245, 8.263], [10.836, 5.637, 3.575]]}}, "structure_relaxed_by_dft": {"cubic_cell_side_angstrom": 10.993, "positions_angstrom": {"Al": [[8.82, 2.894, 7.599], [5.555, 5.408, 6.507], [6.534, 8.308, 2.642], [2.639, 4.987, 5.217], [9.732, 4.027, 1.277], [4.045, 2.198, 8.528], [3.739, 2.565, 5.758], [10.285, 9.363, 1.38], [8.215, 4.407, 5.305], [2.509, 5.004, 8.459], [6.673, 1.418, 6.429], [1.2, 7.642, 1.745]], "Hf": [[5.86, 4.131, 9.727], [0.848, 2.616, 3.319], [6.38, 1.165, 0.253], [2.478, 4.472, 0.533], [5.003, 10.763, 3.993], [8.235, 5.897, 8.262], [6.878, 8.83, 6.134], [5.338, 9.393, 9.487], [0.172, 6.368, 10.199], [9.313, 8.211, 4.299], [10.891, 5.885, 6.438], [10.496, 9.592, 7.094], [4.124, 3.136, 2.778]], "O": [[3.462, 6.63, 4.633], [1.786, 5.133, 6.844], [0.22, 2.554, 5.181], [7.059, 10.656, 9.946], [6.705, 5.541, 0.387], [0.84, 8.774, 8.356], [2.603, 3.315, 4.355], [10.025, 5.029, 10.945], [3.043, 1.615, 9.872], [5.874, 7.775, 10.405], [2.812, 7.736, 2.383], [7.664, 7.843, 1.388], [7.957, 7.335, 6.953], [6.483, 10.992, 5.413], [9.386, 9.406, 2.854], [0.837, 0.732, 3.096], [4.945, 1.863, 6.95], [0.935, 9.362, 2.175], [5.926, 9.954, 2.522], [2.681, 8.124, 6.628], [3.954, 3.985, 8.546], [5.839, 4.048, 2.681], [3.463, 9.127, 8.951], [4.756, 9.055, 5.077], [10.866, 7.978, 0.424], [5.333, 7.044, 2.682], [0.451, 0.198, 6.513], [7.835, 2.754, 5.937], [7.905, 0.907, 1.486], [4.196, 4.369, 5.896], [10.185, 10.794, 0.493], [2.329, 6.731, 8.919], [9.497, 5.614, 4.527], [10.4, 6.278, 8.315], [4.733, 10.814, 10.822], [8.342, 6.973, 9.931], [6.771, 5.229, 5.345], [2.261, 2.908, 1.789], [6.144, 5.469, 8.204], [10.162, 2.341, 1.352], [1.022, 5.459, 4.601], [2.299, 2.137, 6.845], [2.33, 0.136, 0.979], [4.336, 4.397, 0.109], [10.954, 4.392, 2.551], [7.936, 3.889, 8.821], [9.323, 10.182, 8.558], [7.822, 1.237, 7.82], [8.862, 9.527, 5.787], [8.787, 1.451, 10.148], [6.107, 9.623, 7.738], [5.601, 2.145, 9.506], [9.266, 4.638, 6.763], [8.348, 4.461, 2.225], [7.328, 8.061, 4.212], [3.101, 10.534, 3.45], [1.473, 4.526, 9.791], [3.37, 5.131, 2.569], [4.546, 1.689, 1.299], [1.554, 6.199, 0.769], [10.757, 7.788, 5.855], [5.161, 7.136, 6.531], [10.525, 2.39, 7.661], [10.857, 7.099, 2.929], [4.602, 1.831, 4.285], [6.846, 3.165, 0.425]], "Si": [[7.195, 7.104, 0.06], [6.908, 4.356, 1.544], [0.641, 1.828, 6.614], [3.96, 7.813, 5.717], [9.318, 1.101, 0.703], [3.826, 6.662, 2.928], [1.858, 10.65, 2.461], [3.515, 0.853, 0.211], [8.301, 0.292, 9.072], [2.345, 8.228, 8.25], [10.815, 5.642, 3.553]]}}, "run_times": ["melt and quench on the learned potential PET-MAD-S 1.6 (with VASP's single points, to correct its pressure), 6 runs (97 to 102 atoms): 6,036 to 8,901 s each on 4 vCPUs (AMD EPYC, Intel Xeon).", "r²SCAN+rVV10 relaxation in VASP, 6 runs (97 to 102 atoms): 302 to 494 s each on 16 vCPUs (AMD EPYC).", "r²SCAN response to a field in VASP, 4 runs (99 to 102 atoms): 877 to 3,135 s each on 16 vCPUs (AMD EPYC, Intel Xeon).", "r²SCAN+rVV10 force constants in VASP, 4 runs (99 to 102 atoms): 742 to 1,096 s each on 16 vCPUs (AMD EPYC, Intel Xeon).", "r²SCAN+rVV10 elastic constants in VASP, 6 runs (97 to 102 atoms): 700 to 2,122 s each on 16 vCPUs (AMD EPYC, Intel Xeon).", "HSE06 levels in VASP, 4 runs (99 to 102 atoms): 126 to 206 s each on 16 vCPUs (AMD EPYC, Intel Xeon).", "r²SCAN optical spectrum in VASP, 4 runs (99 to 102 atoms): 424 to 728 s each on 16 vCPUs (AMD EPYC, Intel Xeon).", "r²SCAN response to a field in VASP (again, by damped steps, as the Born charges had missed their sum rule) (102 atoms): 994 s on 16 vCPUs (Intel Xeon)."]}